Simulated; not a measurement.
{"formula": "BaRhBi2", "space_group": "Cmcm", "property": "Bader charges", "method": {"name": "r²SCAN+rVV10, with Bader's analysis of the density", "program": "our DFT code", "known_error": "In our tests on over 100 crystals, our DFT code's and VASP's mean charges of an element differed by 0.01 e in the median, and by about 0.3 e at most, in perchlorates, where our DFT code's match a calculation with all the electrons."}, "notes": ["Sites are numbered by element in the order of the structure's list, and are given only where an element's atoms differ by 0.05 e or more.", "A Bader charge is not an oxidation state: in a salt it's usually smaller, and in an alloy it also counts how the atoms share the space.", "Our own script averages the atoms' charges, and gives any maximum of the density on a bond between two like atoms of a non-metal or metalloid to those atoms.", "Electrons between the atoms, as in an electride, count as an atom's unless the density has a maximum there.", "The values leave out spin–orbit coupling."], "structure": {"cell": {"a": 4.967, "b": 19.114, "c": 4.981}, "sites": [["Ba", "4c", 0, 0.1079, 0.25], ["Rh", "4c", 0, 0.3117, 0.25], ["Bi", "4c", 0, 0.4503, 0.25], ["Bi", "4c", 0, 0.7496, 0.25]], "relaxed_in": "r²SCAN+rVV10", "starting_structure": "a calculated one from the Alexandria database"}, "values": {"mean_charges_e": {"Ba": 1.27, "Rh": -0.73, "Bi": -0.27}, "charges_of_unlike_sites_e": {"Bi1": -0.56, "Bi2": 0.03}, "mean_basin_volumes_Å3": {"Ba": 28.5, "Rh": 23.2, "Bi": 33.2}}, "ground_state": {"method": "r²SCAN+rVV10", "program": "our DFT code", "energy_above_hull_meV_per_atom": 0, "magnetic_order": "none"}, "run_times": {"this_property": ["Our DFT code, r²SCAN+rVV10 single point with Bader charges (8 atoms, 384 k-points): 15 s on 16 vCPUs (AMD EPYC)."]}}